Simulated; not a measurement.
{"material": "amorphous Si₆₆Mg₂₆La₈ oxide", "nominal_atomic_percent": {"La": 2.96, "Mg": 9.63, "O": 62.96, "Si": 24.44}, "how_its_cells_were_made": "The learned potential PET-MAD-S 1.6 cooled 6 melts of about 100 atoms (starting temperature 3600 to 3900 K) at 80 to 87 K/ps, with its pressure corrected to DFT's, to 45% of their starting temperature, and then to 300 K in a few ps. VASP, in r²SCAN+rVV10 without spin, then relaxed each glass's atoms and volume at 0 K. Springs kept the hot anions from pairing. So fast a quench leaves more disorder than a real glass has, and the composition may really crystallise or unmix.", "cell": "Number 1 of 6. One cell's values scatter about the glass's.", "atoms_in_the_cell": {"La": 2, "Mg": 10, "O": 63, "Si": 25}, "structure": {"method": "A learned potential's quench, last relaxed in r²SCAN+rVV10 by our DFT code.", "cubic_cell_side_angstrom": 11.02, "positions_angstrom": {"La": [[2.26, 4.39, 10.15], [0.41, 1.96, 7.66]], "Mg": [[10.12, 6.65, 0.3], [3.62, 0.94, 10.33], [5.93, 10.86, 4.79], [9.98, 2.72, 4.49], [0.39, 10.45, 5.44], [5.14, 10.65, 1.66], [7.03, 7.41, 2.34], [8.95, 4.42, 2.2], [9.89, 8.29, 2.49], [3.7, 9.27, 4.71]], "O": [[2.64, 2.06, 3.39], [4.11, 2.83, 10.04], [5.42, 7.83, 10.0], [3.63, 5.13, 6.47], [4.98, 7.2, 7.52], [4.86, 10.46, 10.53], [0.09, 10.42, 7.42], [2.33, 3.35, 7.86], [3.65, 2.61, 5.63], [3.78, 3.84, 1.61], [5.64, 9.67, 8.12], [5.01, 3.28, 7.63], [8.13, 4.94, 5.1], [3.1, 6.73, 9.37], [6.11, 3.48, 3.96], [10.21, 9.67, 4.01], [8.15, 8.2, 3.7], [3.9, 6.56, 1.86], [10.37, 2.16, 0.28], [3.51, 4.87, 3.93], [6.21, 0.85, 3.03], [7.15, 1.5, 5.24], [10.42, 10.36, 9.9], [5.48, 9.05, 5.6], [6.66, 2.77, 9.49], [1.33, 8.72, 9.12], [1.73, 2.57, 1.03], [5.69, 5.95, 4.86], [1.69, 8.98, 5.18], [7.99, 10.2, 5.57], [10.13, 3.66, 6.28], [9.19, 2.62, 9.16], [7.41, 7.94, 7.28], [10.92, 8.54, 0.79], [0.79, 6.28, 4.49], [9.15, 5.94, 7.38], [9.82, 1.09, 5.64], [3.89, 1.11, 1.26], [0.58, 0.08, 1.1], [8.42, 2.63, 3.16], [0.92, 6.42, 10.52], [10.25, 6.33, 2.3], [1.81, 7.87, 2.81], [1.62, 1.23, 9.89], [2.7, 8.36, 0.36], [4.02, 9.18, 2.63], [3.96, 0.16, 4.8], [7.27, 5.49, 2.72], [7.36, 9.59, 10.13], [5.15, 5.19, 9.42], [10.65, 4.07, 3.34], [6.54, 9.23, 1.58], [3.33, 7.22, 4.88], [1.65, 5.22, 2.13], [9.84, 8.22, 8.51], [8.39, 7.69, 0.83], [7.92, 1.07, 7.61], [0.25, 3.81, 9.48], [9.02, 10.22, 1.11], [7.71, 3.75, 7.33], [9.35, 4.62, 0.21], [9.6, 8.12, 5.94], [1.51, 1.08, 5.56]], "Si": [[8.93, 9.05, 4.78], [6.98, 2.11, 3.67], [5.9, 8.48, 7.04], [7.82, 9.2, 0.62], [1.91, 7.63, 10.16], [8.32, 0.72, 6.06], [1.75, 7.59, 4.42], [8.85, 4.59, 6.53], [3.14, 8.07, 1.88], [4.1, 5.8, 5.1], [2.93, 1.4, 4.85], [6.8, 4.95, 4.16], [10.94, 9.44, 8.66], [5.26, 3.54, 9.2], [10.53, 10.04, 0.47], [7.8, 2.52, 8.37], [3.25, 5.15, 2.39], [3.6, 3.56, 6.89], [4.71, 6.73, 9.06], [9.97, 3.43, 10.36], [8.98, 7.55, 7.3], [0.81, 1.45, 0.26], [0.34, 5.47, 3.1], [5.78, 9.44, 9.73], [3.11, 2.33, 1.89]]}}, "density": {"method": "The volume that VASP's r²SCAN+rVV10 gave after the learned potential's quench.", "known_error": "It was 4% from the measured density (root mean square) in 45 oxide glasses and dense films.", "g_per_cm3": 2.77}, "thermal_conductivity": {"method": "Calculated by the harmonic theory of Allen and Feldman, in r²SCAN+rVV10 without spin, by our plane-wave PAW DFT code. That relaxed the cell's atoms again at its volume, to 0.003 eV/Å, and found its force constants by perturbation theory, at 500 eV and Γ. They were interpolated to 4×4×4 wavevectors, with the long-ranged forces of the Born charges. A mode's diffusivity sums its couplings to the others by the heat flux, and we gave that sum's delta function a Gaussian's standard deviation of 1.4 meV, which is four spacings of the lower half of the modes. The modes have Bose–Einstein statistics, and the structure is frozen at every temperature. Anharmonicity, the long free paths of sound waves, any electrons' heat and a film's interfaces are left out.", "known_error": "It usually reads low, and it failed its check on films. For about 55 bulk oxide glasses at room temperature, it gave a median 0.8 of the measured value, and 0.65 to 1.1 for eight in ten. About a quarter of those were measured as diffusivities, which we multiplied by our own heat capacities. For 19 oxide and nitride films the median was 0.8 too, but that range was 0.5 to 1.6, and it predicted the changes between one laboratory's films no better than assuming none. In–Zn and In–Ga–Zn oxides read 0.45 to 0.75, and no oxide of Hf or Zr could be checked. Other temperatures are nearly unchecked, and the cold values can be much lower still, as Si₃N₄'s was at 100 K.", "at_300_k_w_per_m_k": 0.897, "along_x_y_and_z_at_300_k_w_per_m_k": [0.89, 0.983, 0.817], "by_temperature_w_per_m_k": {"100 K": 0.429, "150 K": 0.612, "200 K": 0.74, "250 K": 0.83, "300 K": 0.897, "400 K": 0.985, "500 K": 1.04, "600 K": 1.08}}, "dielectric_response": {"method": "Perturbation theory in r²SCAN+rVV10 by our DFT code, on a shifted 2×2×2 mesh, with the ions' part from the harmonic modes at Γ. One soft mode can dominate that part in a cell.", "known_error": "These weren't themselves checked against measurements. In 356 oxide cells both constants were a median 2% above those of a method in VASP, whose static constant erred by about 25% against measured oxides. That one was 1.6 to 1.8 times too high for five of nine films with much La or Zr, and only 0.4 to 0.6 of the four highest measured constants, those of Nb₂O₅, SrTa₂O₆, LaLuO₃ and a bismuth borate.", "electronic_dielectric_constant": 2.45, "static_dielectric_constant": 5.62, "mean_born_charges_e": {"La": 3.79, "Mg": 2.03, "O": -1.68, "Si": 3.11}}, "run_times": ["r²SCAN+rVV10 relaxation, perturbation theory with a field and Allen–Feldman sums in our DFT code (100 atoms): 440 s on 16 vCPUs (Intel Xeon)."]}